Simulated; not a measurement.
{"reaction": "[Ga(H₂O)₆]³⁺ + C₂O₄²⁻ ⇌ [Ga(C₂O₄)(H₂O)₄]⁺ + 2 H₂O", "what": "Binding of C₂O₄²⁻, to give Ga(III) with 1 × oxalate, at a net charge of +1", "ligand": {"name": "oxalate", "as_a_neutral_molecule": "C₂H₂O₄", "SMILES_without_its_movable_protons,_and_with_its_donors_numbered": "[O-:1]C(=[O:2])C([O-:3])=[O:4]"}, "about": "An equilibrium in water at 25 °C and infinite dilution, of the sort that decides what wet etches, cleans and polishes dissolve and keep in solution. A complex here has one central atom, and is given in its lowest form found, with whatever number of bound waters that has. Ions and ligands are crossed to fill series, so many of these species would really precipitate, polymerise or react further, or form too slowly to be seen, and none of that is considered.", "series": ["Binding of C₂O₄²⁻, to give M(III) with 1 × oxalate, at a net charge of +1", "Binding of L, with a charge of −2, to give Ga(III) with 1 × L, at a net charge of +1", "Binding of C₂O₄²⁻, to give Ga(III) with n × oxalate, at a net charge of +3 − 2n"], "method": {"solvent": "There are two models of the water, both inside a continuum. The fuller one gives each solute 12 explicit outer waters, beyond any that are bound to its centre. The other has no outer waters. The continuum has no hydrogen bonds, and hydrates small or highly charged ions too weakly, so without outer waters a reaction that neutralises charge is often too favourable by many powers of ten.", "structures": "The learned potential OrbMol-v2, with a cheap continuum and corrections from DFT, searched the number of bound waters, the donors, the protons' places, the shape and the conformation. The lowest forms were then relaxed in B3LYP-D4 by PySCF, in C-PCM water with SMD's radii, with def2-SVP on H to F, def2-TZVP on heavier atoms (less the main groups' f functions), and diffuse functions on N, chalcogens and halogens. They were ranked by their free energy in ωB97M-V, the main method, less 8 kJ/mol for each bound water, which is our estimate of its gain from outer waters. The lowest was given outer waters, as were any close second and any likely form with one or two more bound waters, which may last only among outer ones. The lowest of those was then taken, by that method and the potential's vibrations, or by DFT's own where those were in doubt. It's used in every method. The model with no outer waters uses the form from which that cluster was begun, which needn't be its own lowest. Except under its clusters, a species is described below as it is with no outer waters.", "outer_waters": "The learned potential searched about 250 arrangements of the outer waters on that form, and B3LYP-D4 relaxed the whole of the likeliest cluster in which the solute keeps its protons and ligands. Its vibrations are from one-sided differences of DFT's forces, less the potential's estimate of their anharmonic error. A solute X has the chemical potential of X(H₂O)₁₂, less that of (H₂O)₁₂ at a twelfth of the liquid's concentration. One minimum so stands for the liquid's many arrangements. Bound waters may come off as it relaxes, which leaves more than 12 outer ones, and those further ones are subtracted at water's own chemical potential. The solute's conformation isn't searched again among the waters, so it may keep an inner hydrogen bond that they would really open. A free ligand, or an ion with only water's ligands, usually has the mean of two or three independent searches. Any CCSD(T) value with outer waters is ωB97M-V's, plus what CCSD(T) changes in the reaction without them, in which each proton is for this counted as H₃O⁺ less H₂O. There is none if a species has another form among the waters.", "free_energies": "All methods share the terms for nuclear motion: a rigid rotor with B3LYP-D4's unscaled harmonic vibrations, from differences of its forces, with Grimme's free-rotor entropy for modes under about 100 cm⁻¹. Small imaginary wavenumbers, which waters' nearly free turns often give, count as real. The terms include the spin's multiplicity and the symmetry number, which for a complex and its clusters is that of its donors on the nearest ideal polyhedron, halved if it's chiral and its ligand isn't. A linear complex has the whole molecule's, if that is larger. Other forms, conformers and orbital degeneracy aren't counted. Solutes are at 1 mol/L, and water is the pure liquid.", "energies": "Final energies are single points by PySCF, in the def2-TZVPD basis with density fitting, in SMD's continuum of water at 25 °C, with SMD18's radii for Br and I and at least 2 Å for each metal. Elements past Kr have def2's scalar-relativistic core potentials, and there is no other relativity, no spin–orbit coupling and no counterpoise correction. The second continuum is C-PCM, with 1.2 times the van der Waals radii (1.32 Å for H, and at least 2.4 Å for metals) and no surface tensions. The values in a vacuum are on the same structures. There most ions with two or more negative charges don't bind their last electrons, which only the basis holds in. CCSD(T) is a composite estimate of its basis limit in a vacuum, with ωB97M-V's solvation energy added: Hartree–Fock in quadruple zeta, MP2's correlation extrapolated from triple and quadruple zeta (both by PySCF), and Psi4's DLPNO-CCSD(T) less its local MP2 in triple zeta, with its normal cut-offs, but for a tight one on pairs and looser ones on triples. The bases are jun-cc-pV(n+d)Z for H, B to F and Al to Cl, cc-pwCVnZ for the d block, and aug-cc-pwCVnZ less its highest diffuse shell for the heavier p block, with core potentials from Cu on. The d block's outer cores and the heavier p block's d shells are correlated, and other cores are frozen. On 14 small reactions of ours, the local approximation was 0.014 eV (0.6% of their mean size) from canonical CCSD(T) on average, and at most 0.04 eV (3%), and bound every complex a little too weakly.", "water": "With outer waters, a water molecule's chemical potential is the step from (H₂O)₁₂ to (H₂O)₁₃, by the means of about 16 searches of each. Without them, it's that of one molecule in the continuum, at 55.34 mol/L.", "properties": "Charges, spins and Wiberg's bond orders are of ωB97M-V's orbitals in SMD, in intrinsic atomic orbitals that are built on the free atoms' Hartree–Fock orbitals. The frontier levels are that calculation's too, where the lowest empty one is often a diffuse state, and the dipole is about the centre of mass.", "tests": "Of 464 species that were searched again with twice the starts, 13 came out over 14 kJ/mol lower with outer waters, which is 2.5 powers of ten in a constant, and 13 as much higher. The largest fall was 25 kJ/mol. Of 925 searches of outer waters on ions that had several, 1 ended over 25 kJ/mol above their middle one, or the lower of two. Such a stray is left out, but wouldn't be noticed in a complex with a ligand, which nearly always has only one. In 189 reactions with no outer waters, ωB97M-V/def2-QZVPPD was 2.9 kJ/mol from the main method on average (4.2% of their free energies' mean size). In 189 reactions with no outer waters, ωB97M-V by Psi4 was 0.9 kJ/mol from the main method on average (1.3% of their free energies' mean size).", "runs": "The runs below include those on rival forms, whose warnings needn't apply to the forms that are used."}, "results": [{"model": "with 12 outer waters", "equation": "[Ga(H₂O)₆]³⁺ + C₂O₄²⁻ ⇌ [Ga(C₂O₄)(H₂O)₄]⁺ + 2 H₂O", "known_error": "Against 553 binding constants that were measured, or follow from measured constants, ωB97M-V's values with 12 outer waters were 2.5 powers of ten off on average (50% of their mean size), with a mean error of +1.8. The other methods' average misses were: PBE0-D3(BJ) 3.3, r²SCAN-D4 2.9, CCSD(T) 2.5 (on 131). Between like-charged cases that differ only in the ion or the ligand, the 2741 changes were off by 67% of their measured mean size, and 92% of the 1754 of a power of ten or more had the right sign. Within one oxidation state, the 2708 changes were off by 67% of their measured mean size, and 92% of the 1736 of a power of ten or more had the right sign. The check of ωB97M-V, whose marks were 2 powers of ten, 50% and 85%, was missed. For the 172 with a ligand that we class, like this one, as binding by two donors, the mean error was +2.3, with a standard deviation of 1.8. For the 22 with this case's charges, the mean error was +1.6, with a standard deviation of 1.7. For the 7 with this ion, the mean error was +3.3, with a standard deviation of 3.2. For the 9 with this ligand, the mean error was +1.9, with a standard deviation of 1.5.", "scatter": "Independent searches of one solute's outer waters scatter by about 6 kJ/mol, which here is a standard deviation of about 1.3 in the value.", "log₁₀ K of binding": {"ωB97M-V": 11.5, "PBE0-D3(BJ)": 13.2, "r²SCAN-D4": 11.9, "CCSD(T)": 15.0}, "agreement": "The 4 methods agree in sign, and span 3.5, or 30% of ωB97M-V's value. They share the structures and the model of the water, whose errors aren't in that spread."}, {"model": "with no outer waters", "equation": "[Ga(H₂O)₆]³⁺ + C₂O₄²⁻ ⇌ [Ga(C₂O₄)(H₂O)₄]⁺ + 2 H₂O", "known_error": "Against 553 binding constants that were measured, or follow from measured constants, ωB97M-V's values with no outer waters were 9.3 powers of ten off on average (185% of their mean size), with a mean error of +9.3. The other methods' average misses were: PBE0-D3(BJ) 10.0, r²SCAN-D4 10.1, LC-ωPBE-D3(BJ) 10.4, CCSD(T) 9.1 (on 188). Between like-charged cases that differ only in the ion or the ligand, the 2741 changes were off by 121% of their measured mean size, and 93% of the 1754 of a power of ten or more had the right sign. Within one oxidation state, the 2708 changes were off by 120% of their measured mean size, and 93% of the 1736 of a power of ten or more had the right sign. The check of ωB97M-V, whose marks were 2 powers of ten, 50% and 85%, was missed. For the 172 with a ligand that we class, like this one, as binding by two donors, the mean error was +9.8, with a standard deviation of 4.6. For the 22 with this case's charges, the mean error was +14.4, with a standard deviation of 6.3. For the 7 with this ion, the mean error was +16.2, with a standard deviation of 8.6. For the 9 with this ligand, the mean error was +8.8, with a standard deviation of 1.9.", "log₁₀ K of binding": {"ωB97M-V": 24.5, "PBE0-D3(BJ)": 24.3, "r²SCAN-D4": 24.3, "LC-ωPBE-D3(BJ)": 24.7, "CCSD(T)": 28.0}, "agreement": "The 5 methods agree in sign, and span 3.7, or 15% of ωB97M-V's value. They share the structures and the model of the water, whose errors aren't in that spread.", "in_another_continuum": {"ωB97M-V in C-PCM": 37.0}}], "free_energy's_parts_kJ_per_mol": {"ωB97M-V energy in a vacuum": -2380.0, "ωB97M-V SMD solvation": 2257.3, "B3LYP-D4 nuclear motion, with spin and symmetry": -17.2, "total with no outer waters": -139.9, "ωB97M-V change to the model with outer waters": 74.3, "total with 12 outer waters": -65.6}, "species": [{"species": "[Ga(H₂O)₆]³⁺", "spin": "singlet", "coordination_number": 6, "shape": "octahedral", "bonds_to_the_centre": [{"donor": "H₂O", "B3LYP-D4_lengths_Å": [1.991, 1.992, 1.993, 1.997, 1.997, 1.997], "ωB97M-V_bond_orders": [0.4, 0.4, 0.4, 0.41, 0.41, 0.41]}], "ωB97M-V_charges_e": {"Ga": 1.45, "H₂O, on average": 0.26}, "most_positive_proton": {"on": "O", "ωB97M-V_charge_e": 0.459, "B3LYP-D4_bond_length_Å": 0.974}, "ωB97M-V_levels_eV": {"highest filled": -13.334, "lowest empty": 0.024}, "ωB97M-V_dipole_D": 5.44, "ωB97M-V_SMD_solvation_energy_kJ_per_mol": -2002.0, "CCSD_T1_diagnostic": 0.0099, "B3LYP-D4_zero_point_energy_kJ_per_mol": 399.4, "symmetry_number": 24, "searched": {"relaxations by the learned potential": 264, "constitutions ranked by DFT": 7, "forms that DFT began to relax": 4}, "its_clusters_with_outer_waters": [{"hydrogen_bonds_given_to_the_outer_waters": 12, "hydrogen_bonds_taken_from_them": 1, "ωB97M-V_charge_on_them_e": 1.03, "B3LYP-D4_bonds_to_the_centre_Å": {"H₂O": [1.981, 1.985, 1.989, 1.994, 2.031, 2.034]}, "ωB97M-V_chemical_potential_less_that_with_no_outer_waters_kJ_per_mol": -91.6}, {"hydrogen_bonds_given_to_the_outer_waters": 12, "hydrogen_bonds_taken_from_them": 2, "ωB97M-V_charge_on_them_e": 1.04, "B3LYP-D4_bonds_to_the_centre_Å": {"H₂O": [1.981, 1.982, 1.991, 1.997, 2.013, 2.026]}, "ωB97M-V_chemical_potential_less_that_with_no_outer_waters_kJ_per_mol": -92.7}, {"hydrogen_bonds_given_to_the_outer_waters": 12, "hydrogen_bonds_taken_from_them": 1, "ωB97M-V_charge_on_them_e": 1.04, "B3LYP-D4_bonds_to_the_centre_Å": {"H₂O": [1.988, 1.988, 1.991, 1.993, 2.008, 2.031]}, "ωB97M-V_chemical_potential_less_that_with_no_outer_waters_kJ_per_mol": -103.5}]}, {"species": "C₂O₄²⁻", "spin": "singlet", "ωB97M-V_most_negative_donor's_charge_e": -0.78, "ωB97M-V_levels_eV": {"highest filled": -8.676, "lowest empty": 1.176}, "ωB97M-V_dipole_D": 0.0, "ωB97M-V_SMD_solvation_energy_kJ_per_mol": -932.7, "CCSD_T1_diagnostic": 0.0196, "B3LYP-D4_zero_point_energy_kJ_per_mol": 61.3, "symmetry_number": 4, "searched": {"relaxations by the learned potential": 176, "constitutions ranked by DFT": 1, "forms that DFT began to relax": 2}, "its_clusters_with_outer_waters": [{"hydrogen_bonds_given_to_the_outer_waters": 0, "hydrogen_bonds_taken_from_them": 8, "ωB97M-V_charge_on_them_e": -0.58, "ωB97M-V_chemical_potential_less_that_with_no_outer_waters_kJ_per_mol": -24.8}, {"hydrogen_bonds_given_to_the_outer_waters": 0, "hydrogen_bonds_taken_from_them": 8, "ωB97M-V_charge_on_them_e": -0.53, "ωB97M-V_chemical_potential_less_that_with_no_outer_waters_kJ_per_mol": -19.6}, {"hydrogen_bonds_given_to_the_outer_waters": 0, "hydrogen_bonds_taken_from_them": 8, "ωB97M-V_charge_on_them_e": -0.59, "ωB97M-V_chemical_potential_less_that_with_no_outer_waters_kJ_per_mol": -25.5}]}, {"species": "[Ga(C₂O₄)(H₂O)₄]⁺", "spin": "singlet", "coordination_number": 6, "shape": "octahedral", "opposite_each_other": ["H₂O and H₂O", "H₂O and carboxyl O of C₂O₄", "H₂O and carboxyl O of C₂O₄"], "bonds_to_the_centre": [{"donor": "carboxyl O of C₂O₄", "B3LYP-D4_lengths_Å": [1.943, 1.948], "ωB97M-V_bond_orders": [0.46, 0.45]}, {"donor": "H₂O", "B3LYP-D4_lengths_Å": [2.003, 2.015, 2.034, 2.038], "ωB97M-V_bond_orders": [0.39, 0.39, 0.37, 0.37]}], "ωB97M-V_charges_e": {"Ga": 1.39, "C₂O₄": -1.36, "H₂O, on average": 0.24}, "most_positive_proton": {"on": "O", "ωB97M-V_charge_e": 0.457, "B3LYP-D4_bond_length_Å": 0.974}, "ωB97M-V_levels_eV": {"highest filled": -10.238, "lowest empty": 0.292}, "ωB97M-V_dipole_D": 30.27, "ωB97M-V_SMD_solvation_energy_kJ_per_mol": -615.8, "CCSD_T1_diagnostic": 0.0145, "B3LYP-D4_zero_point_energy_kJ_per_mol": 335.6, "symmetry_number": 2, "searched": {"relaxations by the learned potential": 660, "constitutions ranked by DFT": 45, "forms that DFT began to relax": 11}, "B3LYP-D4_harmonic_wavenumbers_cm⁻¹": "63 69 82 109 113 124 146 150 164 176 187 198 225 236 284 302 339 356 393 394 418 481 483 488 490 503 578 593 704 716 739 762 799 850 908 1286 1384 1584 1585 1587 1599 1718 1731 3712 3714 3718 3720 3784 3786 3791 3792", "B3LYP-D4_atoms_Å": "Ga 0.000 0.000 0.000; O 1.896 3.123 1.462; C 1.165 2.286 0.949; O 1.396 1.013 0.906; C -0.182 2.714 0.270; O -0.858 1.728 -0.230; O -0.519 3.889 0.242; O 0.932 0.159 -1.801; O 1.031 -1.693 0.291; O -1.016 -0.333 1.735; O -1.474 -0.990 -0.953; H -1.239 -1.431 -1.789; H -1.206 -1.258 1.971; H 0.521 -2.521 0.344; H 1.138 -0.667 -2.272; H -1.857 0.152 1.813; H 0.498 0.747 -2.444; H 1.643 -1.688 1.050; H -1.990 -1.630 -0.432", "its_clusters_with_outer_waters": [{"hydrogen_bonds_given_to_the_outer_waters": 8, "hydrogen_bonds_taken_from_them": 3, "ωB97M-V_charge_on_them_e": 0.58, "B3LYP-D4_bonds_to_the_centre_Å": {"carboxyl O of C₂O₄": [1.995, 1.997], "H₂O": [1.961, 1.983, 2.003, 2.017]}, "ωB97M-V_chemical_potential_less_that_with_no_outer_waters_kJ_per_mol": -63.1}], "the_first_cluster's_B3LYP-D4_atoms_Å": "Ga 0.000 0.000 0.000; O 1.682 2.874 2.211; C 0.971 2.099 1.573; O 1.299 0.910 1.210; C -0.461 2.530 1.117; O -1.048 1.659 0.369; O -0.928 3.607 1.468; O 0.913 0.888 -1.547; O 1.218 -1.556 -0.164; O -0.863 -0.869 1.602; O -1.442 -0.645 -1.161; H -1.805 0.014 -1.831; H -0.493 -1.758 1.830; H 1.068 -2.282 0.499; H 0.904 0.443 -2.437; H -1.865 -0.943 1.559; H 1.854 1.196 -1.384; H 1.367 -1.960 -1.068; H -1.323 -1.512 -1.642; O -3.787 1.440 0.159; H -3.998 1.314 -0.779; H -2.819 1.624 0.173; O 1.008 -0.294 -3.961; H 0.132 -0.498 -4.373; H 1.533 0.167 -4.633; O 3.551 -0.474 2.006; H 2.729 -0.007 1.726; H 3.818 -0.982 1.224; O -2.425 0.927 -3.019; H -1.901 1.733 -3.140; H -2.174 0.337 -3.768; O 4.301 2.242 1.330; H 3.465 2.558 1.736; H 4.351 1.315 1.635; O -1.503 -1.045 -4.690; H -1.780 -1.367 -5.561; H -1.516 -1.822 -4.083; O 3.393 1.765 -1.239; H 4.032 1.150 -1.630; H 3.729 1.938 -0.323; O 0.614 -3.101 1.913; H 0.356 -4.034 1.936; H 1.309 -2.965 2.614; O 2.501 -2.398 3.684; H 3.188 -3.049 3.895; H 2.952 -1.713 3.130; O 1.546 -2.551 -2.588; H 2.316 -3.091 -2.821; H 1.533 -1.774 -3.201; O -1.153 -2.842 -2.632; H -0.179 -2.997 -2.637; H -1.572 -3.682 -2.390; O -3.501 -0.922 1.510; H -3.835 -1.656 0.971; H -3.703 -0.103 0.988"}], "run_times": ["a search by a learned potential (OrbMol-v2, with a cheap continuum), with single points by B3LYP-D4 in C-PCM water in PySCF, 3 runs (3 to 22 atoms): 18 to 231 s each on 8 vCPUs (AMD EPYC).", "relaxation of the likeliest forms by B3LYP-D4 in C-PCM water, in PySCF, 3 runs (19 to 22 atoms): 194 to 526 s each on 8 vCPUs (AMD EPYC, Intel Xeon).", "a search by a learned potential (OrbMol-v2, with a cheap continuum), with single points and forces by B3LYP-D4 in C-PCM water in PySCF (22 atoms): 124 s on 8 vCPUs (Intel Xeon).", "relaxation of the likeliest forms by B3LYP-D4 in C-PCM water, in PySCF, 2 runs (3 to 6 atoms): 17 to 27 s each on 4 vCPUs (AMD EPYC).", "vibrations by B3LYP-D4 in C-PCM water, in PySCF, 2 runs (3 to 6 atoms): 5 to 36 s each on 4 vCPUs (AMD EPYC).", "def2-TZVPD single points in PySCF, in four functionals in SMD water, and in ωB97M-V also in C-PCM and a vacuum, 9 runs (3 to 22 atoms): 11 to 1,249 s each on 4 vCPUs (AMD EPYC, Intel Xeon).", "vibrations by B3LYP-D4 in C-PCM water, in PySCF, 2 runs (19 atoms): 291 to 427 s each on 16 vCPUs (Intel Xeon).", "a search of outer waters by a learned potential (OrbMol-v2, with a cheap continuum), 7 runs (42 to 55 atoms): 415 to 1,251 s each on 32 vCPUs (AMD EPYC, Intel Xeon).", "relaxation with outer waters by B3LYP-D4 in C-PCM water, in PySCF, 7 runs (42 to 55 atoms): 591 to 2,362 s each on 16 vCPUs (AMD EPYC, Intel Xeon).", "vibrations with outer waters by B3LYP-D4 in C-PCM water, in PySCF, 12 runs (42 to 55 atoms): 1,340 to 2,632 s each on 32 vCPUs (AMD EPYC, Intel Xeon).", "def2-TZVPD single points in PySCF, in three functionals in SMD water, 6 runs (42 to 55 atoms): 539 to 1,044 s each on 16 vCPUs (AMD EPYC).", "a search by a learned potential (OrbMol-v2, with a cheap continuum), with single points by B3LYP-D4 in C-PCM water in PySCF (22 atoms): 138 s on 16 vCPUs (Intel Xeon).", "a search by a learned potential (OrbMol-v2, with a cheap continuum), with single points and forces by B3LYP-D4 in C-PCM water in PySCF, 2 runs (22 atoms): 332 to 500 s each on 16 vCPUs (AMD EPYC, Intel Xeon).", "def2-TZVPD single points in PySCF, in three functionals in SMD water (55 atoms): 757 s on 32 vCPUs (AMD EPYC)."]}